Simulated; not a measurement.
{"film": "amorphous SnO₂", "guest": "Hf", "method": "Plane-wave PAW DFT in our DFT code, at Γ, in fixed periodic cells with one added atom of the guest. Many starts were proposed by a learned potential, and r²SCAN found every structure here, with a cutoff of 330 eV, coarse grids and a held total spin. Energies are single points at those structures, with a free spin and the program's search for lower electronic states, in r²SCAN, r²SCAN+rVV10 and PBEsol at 570 eV, and in HSE06 and DD-PBE0 at 510 eV. (The cutoffs are smooth, and the program's warnings quote their upper ends, 10% higher.) Another method may prefer another site, spin or path than r²SCAN's. DD-PBE0 is PBE0 with 1/ε∞ of exact exchange, here 0.23. A full shell with a wide gap was tested for a magnetic state only in r²SCAN. There is no spin–orbit coupling, and no thermal or zero-point term. A cell's highest filled and lowest empty Kohn–Sham levels are given where they lie at the guest, shifted for its images, which can put them outside the gap.", "cells": "The film is modelled by 6 periodic cells, with no surface, which were chosen from 8 for a low energy and a wide gap. First the learned potential PET-MAD-S 1.6 quenched them from the melt at a median rate of about 60 K/ps, with springs to keep hot anions from pairing. r²SCAN, in an earlier build of our DFT code, then aged each by keeping whichever of over 100 local disturbances lowered it, and r²SCAN+rVV10 relaxed it to zero stress. This record uses 2 of them.", "check_against_measurements": "We found no measured energy of solution or charge level to check these against. Ten ions' bonds in silica, two silicate glasses and As₂Se₃ were a mean of 3.7% from those in X-ray absorption, and mostly too long, which missed our mark of 3%. The measured ions have compensating charges nearby, which these lack, and six are in a glass of another composition.", "known_errors": "Cells scatter by a median 0.14 eV, and in 10 trials another seed's first search moved the stablest energy by a mean of 0.15 eV (each about 6% of a typical one), and at worst by 0.65 eV. In cells four times as large, 9 energies at charge +1 moved by a mean of 0.02 eV (about 1%), 16 at +2 by 0.10 eV (2%), and 10 at higher charges by 0.25 eV (5%), and at worst by 0.53 eV. About a tenth of charged sites have a potential that is centred away from the guest, and can be further off. VASP's r²SCAN, at the same structures, differed from 21 energies of solution by a mean of 0.04 eV (1.5%). A search twice as hard found a site over 0.1 eV lower for 16 of 81 charges, and ended that much higher for 3. Real films have rarer and deeper sites, and other defects, than a few small cells do, and their density may differ.", "film_alone": {"atoms_in_a_cell": {"O": 70, "Sn": 35}, "density_g_per_cm3": 6.86, "r²SCAN_permittivity_at_Γ_as_a_median_of_three_cells": {"static": 14.66, "optical": 4.26}, "gap_at_Γ_eV": {"r²SCAN": 1.22, "r²SCAN+rVV10": 1.19, "PBEsol": 0.62, "HSE06": 2.26, "DD-PBE0": 2.8}}, "definitions": "An energy of solution is that of moving one atom from its own crystal (hcp Hf, relaxed in each semilocal method on a dense mesh), or from the vacuum, to the lowest site found in a cell. Any electrons go to or from the middle of that method's gap. A real contact sets another Fermi level, and each eV higher adds the charge × 1 eV, so a negative energy needn't mean that the metal dissolves. A charge is the whole cell's, and needn't be the guest's oxidation state. Its images are corrected by Kumagai and Oba's scheme. Charges from 0 to +4 were tried. A learned potential relaxed over 100 starts in a cell, in its voids and its bonds, and at each charge r²SCAN relaxed the lowest few and some others. In cell 1 r²SCAN also started from low sites found there for Ti and Mn. In cell 2 r²SCAN also started from low sites found there for Ti and Mn. The guest replaces no atom, so a slow reaction with the film could end lower. A charge has values only if r²SCAN leaves no loose electron, hole or spin in the film in at least half of the cells, though the film's own bonds may take up or give a pair of electrons. A level under 0 or over the gap lies in a band. Two of the film's atoms count as bonded up to 0.33 Å over their covalent radii's sum, unless both are Si, Ge, B or P and they share two or more N, O or C neighbours. A bond is listed as broken or made only if their distance also changes by over 0.5 Å, and a metal's contacts with metals, Si or Ge aren't listed.", "stablest_charge_at_mid-gap": {"r²SCAN": "+4", "r²SCAN+rVV10": "+4", "PBEsol": "+4", "HSE06": "+4", "DD-PBE0": "+4"}, "its_mean_energy_of_solution_eV": {"from_its_crystal": {"r²SCAN": -11.74, "r²SCAN+rVV10": -11.95, "PBEsol": -11.37}, "from_the_free_atom": {"r²SCAN": -18.1, "r²SCAN+rVV10": -18.64, "PBEsol": -18.43, "HSE06": -19.26, "DD-PBE0": -19.22}}, "references'_moments_μB": {"the_free_atom": 2.0}, "methods_agree_on": {"the_sign_from_its_crystal": true, "the_sign_from_the_free_atom": true}, "by_charge": {"+4": {"mean_from_its_crystal_eV": {"r²SCAN": -11.74, "r²SCAN+rVV10": -11.95, "PBEsol": -11.37}, "mean_from_the_free_atom_eV": {"r²SCAN": -18.1, "r²SCAN+rVV10": -18.64, "PBEsol": -18.43, "HSE06": -19.26, "DD-PBE0": -19.22}, "r²SCAN_lowest_sites": {"cell 1": {"charge_correction_in_that_eV": 1.98, "film's_bonds_changed": {"broken": {"Sn–O": 29}, "made": {"Sn–O": 31}}, "neighbours_Å": "O 2.01, O 2.03, O 2.04, O 2.11, O 2.17, O 2.19", "guest's_Bader_charge_e": 2.67, "cell's_moment_μB": 0, "atoms_within_3.6_Å_of_the_guest_xyz": "O -0.33 -0.39 1.94; O 0.08 -2.01 -0.28; O -1.98 0.48 0.20; O 0.98 1.84 -0.33; O -0.70 0.37 -2.02; O 1.99 -0.07 0.91; Sn 2.68 0.94 -1.06; O 2.63 -1.09 -1.24; Sn 2.19 -2.15 0.48; Sn -2.41 -0.43 2.03; Sn -2.19 2.46 0.82; O -1.31 3.11 -0.81; Sn -2.60 -0.59 -2.32"}, "cell 2": {"from_its_crystal_eV": -12.99, "charge_correction_in_that_eV": 1.05, "film's_bonds_changed": {"broken": {"Sn–O": 26}, "made": {"Sn–O": 21}}, "neighbours_Å": "O 2.02, O 2.04, O 2.06, O 2.13, O 2.18, O 2.29, O 2.31", "guest's_Bader_charge_e": 2.74, "cell's_moment_μB": 0, "atoms_within_3.6_Å_of_the_guest_xyz": "O -0.02 0.00 -2.02; O 0.16 -1.97 0.50; O -1.19 0.62 1.57; O 1.63 0.72 1.17; O 0.00 2.16 -0.30; O -2.12 -0.26 -0.83; O 2.01 -0.67 -0.91; Sn -1.77 2.44 0.68; Sn 1.59 -2.62 -1.00; Sn 3.33 -0.18 0.54; Sn -1.89 0.14 -2.82; Sn 1.68 0.18 -3.07; Sn 1.46 2.36 2.25"}}}}, "charges_with_no_value": {"0": "In r²SCAN an electron lies in the film, away from the guest, in most or all of the cells.", "+1": "In r²SCAN an electron lies in the film, away from the guest, in most or all of the cells.", "+2": "In r²SCAN an electron lies in the film, away from the guest, in most or all of the cells.", "+3": "In r²SCAN an electron lies in the film, away from the guest, in most or all of the cells."}, "run_times": ["the guest's starting places, by geometry alone, 2 runs: 5 s each on 4 vCPUs (AMD EPYC 9755).", "relaxations with a learned potential, and not DFT, 20 runs (106 atoms): 3 to 21 s each on one shared H100.", "relaxations at each charge, in r²SCAN at the searches' cutoff, in our DFT code, 2 runs (106 atoms): 56 to 67 s each on one H100.", "relaxations at each charge, in r²SCAN at the searches' cutoff, in our DFT code, 5 runs (106 atoms): 1 to 154 s each on 4 vCPUs (AMD EPYC 9755).", "single points in r²SCAN, then r²SCAN+rVV10, then PBEsol, with the search for lower states, in our DFT code, 4 runs (105 to 106 atoms): 126 to 451 s each on 8 vCPUs (AMD EPYC, AMD EPYC 9755).", "single points in HSE06, then DD-PBE0, with the search for lower states, in our DFT code, 2 runs (105 atoms): 25 to 34 s each on one H200.", "relaxations of the film with the guest taken out, in r²SCAN at the searches' cutoff, in our DFT code, 3 runs (105 atoms): 164 to 327 s each on 4 vCPUs (AMD EPYC 9755).", "single points in r²SCAN, with the search for lower states, in our DFT code, 3 runs (105 atoms): 44 to 121 s each on 8 vCPUs (AMD EPYC 9755).", "single points in HSE06, then DD-PBE0, with the search for lower states, in our DFT code, 2 runs (106 atoms): 28 to 46 s each on one H100.", "the free atom in r²SCAN, in our DFT code (1 atoms): 132 s on 8 vCPUs (AMD EPYC).", "the free atom in r²SCAN+rVV10, in our DFT code (1 atoms): 177 s on 8 vCPUs (AMD EPYC).", "the free atom in PBEsol, in our DFT code (1 atoms): 54 s on 8 vCPUs (AMD EPYC).", "the free atom in HSE06, in our DFT code (1 atoms): 108 s on 8 vCPUs (AMD EPYC).", "the free atom in DD-PBE0, in our DFT code (1 atoms): 129 s on 8 vCPUs (AMD EPYC 9755).", "the guest's own crystal, relaxed in r²SCAN, in our DFT code (2 atoms): 23 s on 8 vCPUs (AMD EPYC).", "the guest's own crystal, relaxed in r²SCAN+rVV10, in our DFT code (2 atoms): 26 s on 8 vCPUs (AMD EPYC).", "the guest's own crystal, relaxed in PBEsol, in our DFT code (2 atoms): 13 s on 8 vCPUs (AMD EPYC)."]}